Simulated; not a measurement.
{"formula": "BaZn3V2O8(OH)2", "space_group": "R-3m", "property": "point defect", "of": {"defect": "Zn vacancy"}, "method": {"name": "HSE06 supercell at one k-point, with the atoms held where r²SCAN left them after a search in PBEsol, and corrected for its size", "program": "VASP 6.6.1, with our DFT code for the band gap and the permittivities, and pydefect 0.10.1 for the correction"}, "notes": ["VASP then ran HSE06 on six of the defect's structures and on the perfect cell, with the atoms held. Those are the states that were stable in r²SCAN or might become so, and the hybrid hasn't tested any other charge. The valence-band top is the perfect cell's highest level, moved by r²SCAN's step from its k-point to the true top, and the gap of 4.7 eV is HSE06's by our DFT code.", "Only the nearest neighbours are listed, so longer bonds may be left out.", "In such a compound of V, HSE06's gap may be too wide as well as too narrow, and the levels' depths err with it.", "The remaining notes are on the crystal's structure and ground state.", "In our tests on thirteen oxides of pentavalent V, the gap in r²SCAN was from 13% narrower than the measured one to 30% wider, and more often wider."], "caution": "Some of these results are doubtful; see the notes after them.", "values": {"host_band_gap_eV": 4.66, "stable_charges": null, "transition_levels": [{"charges": "+2/+1", "above_valence_band_eV": 0.4, "below_conduction_band_eV": 4.26}, {"charges": "+1/-2", "above_valence_band_eV": null, "below_conduction_band_eV": null}]}, "structure": {"cell": {"a": 5.941, "c": 20.941}, "sites": [["Ba", "3a", 0, 0, 0], ["Zn", "9d", 0.5, 0, 0.5], ["V", "6c", 0, 0, 0.4121], ["O", "6c", 0, 0, 0.2102], ["O", "6c", 0, 0, 0.3326], ["O", "18h", 0.1607, 0.8393, 0.562], ["H", "6c", 0, 0, 0.2577]], "relaxed_in": "r²SCAN", "starting_structure": "a measured one from the Crystallography Open Database"}, "ground_state": {"method": "r²SCAN", "program": "our DFT code", "energy_above_hull_meV_per_atom": 0, "magnetic_order": "none"}, "notes_on_the_results": {"notes": ["By its imaginary polar vibration the perfect crystal would distort at 0 K, and these numbers are for the undistorted form.", "Charges from +2 to −2 were calculated, in a supercell of 72 atoms whose images lie 9.8 Å apart. There, at one mean-value k-point, away from Γ, VASP relaxed 41 defect structures with PBEsol, and then, with r²SCAN, the best at each charge that the defect held. A relaxation stops, often at its first step in the second functional, once it is predicted to gain under 4 meV more in the first or 8 meV in the second, and that gain is counted. One that runs out of steps may have up to 50 meV left. The size correction (after Kumagai and Oba) uses a static permittivity taken as 12 to 54 by axis. In our DFT code's perturbation theory with r²SCAN a polar vibration is imaginary, at 21i cm⁻¹, so the crystal has no static permittivity of its own, and that vibration is taken as real and very soft.", "The study in r²SCAN has these doubts. The closed shell at a charge of 0 came out unstable beside a stable open one, from whose structure it wasn't started. So a lower form or spin of it may have been missed, and its energy and levels aren't settled. With the Fermi level at the valence-band top, V on Zn's site and a distant vacancy of V together cost 5.1 eV less, so there this vacancy may turn into such a pair. The hybrid ran only on its structures, so a level beside a charge of 0 isn't settled here either.", "As the Fermi level rises through the gap, the defect's charge seems to go from +2 to +1, then −2. (+2/+1) lies 0.40 eV above the valence-band top and 4.26 eV below the conduction-band bottom. (+1/−2) isn't settled, and came out 1.06 eV above the valence-band top and 3.60 eV below the conduction-band bottom. It takes more than one electron at once (negative U), and there the charge 0 lies 0.14 eV higher and −1 lies 0.52 eV higher.", "Counting from the valence-band top, the study from r²SCAN's energies, in the same gap, has (+2/+1) at 0.24 eV; (+1/−2) at 0.99 eV. Not all of that study's levels are settled.", "At a charge of −2, its 6 nearest O (at first 1.94 to 2.18 Å away) move by up to 0.4 Å outwards and 0.1 Å inwards. At a charge of +1, with one unpaired electron and 90% of the atoms' spin on two O, one O atom nearby moves 2.6 Å, into the empty site, and then has 1 O at 1.35 Å. At a charge of +2, one O atom nearby moves 1.6 Å towards the site, and then has 2 O at 1.40 to 1.49 Å.", "At a charge of +1, HSE06 leaves a force of 1.4 eV/Å, net of any in the perfect cell, on an atom, so that state might gain up to some tenths of an eV by relaxing.", "At a charge of +2 and −2 at least one starting structure didn't settle, or rearranged the whole cell, and is left out. At a charge of 0 or above, the vacancy's holes can bond the anions around it in many ways. So further starting structures brought those anions together, or moved one towards the empty site. The most promising new structures, if any, were also relaxed in r²SCAN, and count where it finds them clearly lower. A still lower one isn't ruled out."], "on_the_method": {"known_error": "This sort of defect wasn't checked systematically, but donors' levels deeper than 0.1 eV were 0.3 eV from measured ones on average, and anion vacancies' 0.5 eV."}}, "run_times": {"this_property": ["Our DFT code, r²SCAN single point (18 atoms, 50 k-points): 10 s on 4 vCPUs (AMD EPYC).", "Our DFT code, HSE06 single point with band energies (18 atoms, 25 k-points, bands at 3 k-points): 56 s on 16 vCPUs (AMD EPYC).", "Our DFT code, r²SCAN single point with band energies (18 atoms, 108 k-points, bands at 4 k-points): 11 s on 4 vCPUs (AMD EPYC).", "Our DFT code, r²SCAN DFPT Γ-point phonons, permittivity and Born charges with their ground state (18 atoms, 50 k-points, further k-points of its own for the field's response): 32 s on 16 vCPUs (AMD EPYC).", "pydefect, finite-size charge corrections, 46 runs: 2 to 11 s each on 4 vCPUs, summing to 2.4 min.", "Its runs, timed or not, include those on the perfect crystal, and the semilocal search for the defect's structures."]}}